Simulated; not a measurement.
{"formula": "Na5Fe2(CO3)2(PO4)2", "space_group": "Pm", "property": "magnetic ground state among collinear orders", "method": {"name": "r²SCAN+U (U = 2.5 eV on Fe)", "program": "dft", "known_error": "On oxides and halides with a U in our tests, it told rightly whether a magnet has a net moment or is an antiferromagnet in 158 of 184, missed measured ordered moments by 0.3 μB on average, and gave an order to 10 of 11 that really have none. Its competing phases and elements may have used any of our builds. Put on one zero, their energies agreed within 0.13 meV per atom in nine of ten, but about one magnetic run in fifty ended in another state."}, "notes": ["The moments are spins alone, and a site's is that within a sphere whose radius is about 0.4 of its atom's shortest bond.", "A label such as Fe1 counts that element's sites, in the structure's order.", "In our tests on oxides, the gap in r²SCAN with a U missed measured ones by 0.5 eV on average, and was about as often too wide as too narrow."], "caution": "Some of these results are doubtful; see the notes after them.", "structure": {"cell": {"a": 5.137, "b": 6.549, "c": 8.946, "beta": 90.61}, "sites": [["Na", "1a", 0, 0, 0], ["Na", "2c", 0.0087, 0.2549, 0.6773], ["Na", "2c", 0.5183, 0.2474, 0.1711], ["Fe", "1a", 0.5489, 0, 0.5655], ["Fe", "1b", 0.9805, 0.5, 0.277], ["C", "1a", 0.4915, 0, 0.8584], ["C", "1b", 0.0318, 0.5, 0.9987], ["P", "1a", 0.0665, 0, 0.3393], ["P", "1b", 0.4787, 0.5, 0.5008], ["O", "1a", 0.2846, 0, 0.7761], ["O", "1a", 0.3657, 0, 0.3495], ["O", "1a", 0.4747, 0, 0.0013], ["O", "1a", 0.7163, 0, 0.7955], ["O", "1a", 0.9464, 0, 0.4941], ["O", "1b", 0.0647, 0.5, 0.8611], ["O", "1b", 0.1779, 0.5, 0.4667], ["O", "1b", 0.2257, 0.5, 0.0961], ["O", "1b", 0.6156, 0.5, 0.3465], ["O", "1b", 0.8051, 0.5, 0.0619], ["O", "2c", 0.5506, 0.3094, 0.5888], ["O", "2c", 0.9762, 0.1884, 0.2457]], "relaxed_in": "r²SCAN+U (U = 2.5 eV on Fe)", "starting_structure": "a calculated one from the Materials Project"}, "values": {"magnetic_order": "antiferromagnetic", "kind_of_order_is_decided_in_this_method": true, "net_moment_μB_per_formula_unit": 0.0, "site_moments_μB": {"Fe1": [3.44, -3.44], "Fe2": [3.98, -3.98], "O7": [0.09, -0.09], "O8": [0.08, -0.08], "O9": [0.07, -0.07], "O10": [0.08, -0.08], "O11": [0.03, -0.03], "O12": [0.06, -0.06]}, "list_of_orders": [{"order": "spins opposed in half of the Fe1–Fe2 pairs at 4.73 Å, half at 5.07 Å, all of the Fe1–Fe1 pairs at 5.14 Å and none of the Fe2–Fe2 pairs at 5.14 Å", "energy_meV_per_magnetic_atom": -7.1}, {"order": "the ground state's order (spins opposed in half of the Fe1–Fe2 pairs at 4.73 Å, half at 5.07 Å, none of the Fe1–Fe1 pairs at 5.14 Å and none of the Fe2–Fe2 pairs at 5.14 Å)", "energy_meV_per_magnetic_atom": -7.1}, {"order": "spins opposed in half of the Fe1–Fe2 pairs at 4.73 Å, half at 5.07 Å, all of the Fe1–Fe1 pairs at 5.14 Å and all of the Fe2–Fe2 pairs at 5.14 Å", "energy_meV_per_magnetic_atom": -6.7}, {"order": "spins opposed in all of the Fe1–Fe2 pairs at 4.73 Å, all at 5.07 Å, none of the Fe1–Fe1 pairs at 5.14 Å and none of the Fe2–Fe2 pairs at 5.14 Å", "energy_meV_per_magnetic_atom": -3.3}, {"order": "parallel spins", "energy_meV_per_magnetic_atom": 0}]}, "ground_state": {"method": "r²SCAN+U", "program": "dft", "energy_above_hull_meV_per_atom": 7}, "notes_on_the_results": {"notes": ["By their coarse meshes of k-points, the list's energies can be several meV off.", "Spins are opposed in half of the Fe1–Fe2 pairs at 4.73 Å and in half at 5.07 Å. The spins form alternating (012) layers, 3.7 Å apart.", "This is the lowest state found from 12 collinear starts. The list's distances and energies, per Fe, are from rougher runs with fewer k-points, on the structure relaxed from parallel spins. With the full k-points, and relaxed only where that promised a gain, this state lies 7.1 meV per Fe below parallel spins. Relaxing this order promised next to no gain, so its structure is the one to which the parallel start relaxed. The list leaves out further states, from −2.9 up.", "The electrons with a U may settle in several states, and this is the lowest that a search found in this cell."]}}